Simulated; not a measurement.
{"formula": "Fe4TeSe3", "space_group": "Amm2", "property": "a calculation that gave no result", "of": {"calculation": "the electrons' response", "settings": {"functional": "hse06"}}, "method": {"name": "the electrons' response in HSE06, for the crystal as relaxed in r²SCAN+rVV10", "program": "dft"}, "notes": ["The remaining notes are on the crystal's structure and ground state.", "In square sheets of Fe in tetrahedra, r²SCAN gives moments that are too large, and often a gap. Real crystals with such sheets are mostly metals, with smaller moments or, as in FeSe and LiFeAs, no magnetic order.", "r²SCAN+rVV10 can choose the wrong magnetic order, or give one to a crystal that really has none."], "caution": "The crystal's structure or ground state is in some doubt; see the notes after the results.", "structure": {"cell": {"a": 3.939, "b": 7.865, "c": 11.463}, "sites": [["Fe", "2a", 0, 0, -0.0022], ["Fe", "2a", 0, 0, 0.5], ["Fe", "4e", 0.5, 0.2519, 0.4993], ["Te", "2b", 0.5, 0, 0.3523], ["Se", "2b", 0.5, 0, 0.8735], ["Se", "4d", 0, 0.2496, 0.6232]], "relaxed_in": "r²SCAN+rVV10", "starting_structure": "a calculated one from the Materials Project"}, "ground_state": {"method": "r²SCAN+rVV10", "program": "dft", "energy_above_hull_meV_per_atom": 3, "magnetic_order": "antiferromagnetic"}, "notes_on_the_results": {"notes": ["The electrons, or their response, did not reach self-consistency.", "The remaining notes are on the crystal's structure and ground state.", "In its magnetic order, a distortion strains the crystal by up to 2.8% and shifts atoms by up to 0.02 Å, which is averaged out in the structure that is given."]}, "run_times": {"this_calculation": ["HSE06 single point (16 atoms, 24 k-points, spin-polarised): 3.5 min on 16 vCPUs (Intel Xeon).", "HSE06 DFPT permittivity and Born charges with their ground state, stopped by an error, 2 runs (16 atoms, 24 k-points, spin-polarised): 9.3 to 28 min each on 32 vCPUs (Intel Xeon).", "Together these used 21 vCPU-hours."]}}